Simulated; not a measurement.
{"formula": "La12Co6Zn", "space_group": "Im-3", "property": "magnetocrystalline anisotropy and orbital moments", "method": {"name": "r²SCAN with spin–orbit coupling, in the projected form, by second variation, summed by tetrahedra", "program": "dft", "known_error": "On 20 ferromagnetic metals in our tests, given their measured structures and orders, it had the measured easy direction for 16 and the anisotropy constant within a factor of two for 10, but another order can reverse its sign. r²SCAN has no unique form for spins that can tilt. On 60 random magnets with small cells, in the DFT code but with smearing, older PAW data and coarser k-meshes, the spin–orbit part in its multicollinear form, which we trust less, differed from the projected form's by a median of 21%, and had the other sign for 6. In the projected form, second variation came within 10% of self-consistent runs for 56 of the 58 of those that had both."}, "notes": ["In the calculated order, spins are parallel out to 2.27 Å, and opposed in 2/3 of the Co–Co pairs at 4.09 Å. The real crystal's pattern can be another.", "The anisotropy is for 0 K, and includes the dipolar energy. We haven't tested the orbital moments against measurements.", "The remaining notes are on the crystal's structure and ground state.", "r²SCAN puts the magnetic metals Cr, Fe and Co too low in energy beside many of their compounds, so one that has been made can seem unstable, most of all where that element is among its competing phases.", "r²SCAN can give a metal moments that are too large, or that the real one lacks, and can choose the wrong order."], "caution": "The crystal's structure or ground state is in some doubt; see the notes after the results.", "values": {"anisotropy_constant_MJ_per_m3": 0.13, "anisotropy_energy_meV_per_magnetic_atom": 0.073, "easy_axis": "c", "hard_axis": "b", "direction_is_clear_of_the_k_point_error": true, "orbital_moments_μB": {"spins along c": {"La": -0.011, "Co": 0.043}, "spins along a": {"La": -0.006, "Co": 0.043}}}, "structure": {"cell": {"a": 10.138}, "sites": [["La", "24g", 0, 0.192, 0.3089], ["Co", "12e", 0.1119, 0, 0.5], ["Zn", "2a", 0, 0, 0]], "relaxed_in": "r²SCAN", "starting_structure": "a calculated one from the Alexandria database"}, "ground_state": {"method": "r²SCAN", "program": "dft", "energy_above_hull_meV_per_atom": 72, "magnetic_order": "ferrimagnetic"}, "notes_on_the_results": {"notes": ["Spin–orbit coupling is added to the collinear state by second variation. In r²SCAN the spin moments within atomic spheres are La 0.00 and −0.07; Co 0.94, 0.91 and −0.98; Zn 0.05 μB.", "The easiest direction is c. Spins along a cost 0.073 meV per magnetic atom more, and along b, the hardest, 0.096. The barrier between the first two is K = 0.135 MJ/m³, to within about 0.013 from the k-points and how they are summed. The order has less symmetry than the crystal, and these directions are for one of its domains.", "In meV per magnetic atom, the energy along a less that along c is made of +0.071 from spin–orbit coupling in second variation with smearing, +0.002 from removing the smearing and +0.000 from the dipolar fields between the atoms (without a sample's shape). Half the change in each element's spin–orbit energy is La +0.015, Co +0.056, Zn −0.001. That splits what two elements cause together equally between them, and would add up to the first part if second order were exact.", "Orbital moments are means over a site's atoms, projected on orthogonalised (Löwdin) atomic orbitals, in second variation, and positive where parallel to the atom's spin.", "The dipolar part is summed over the spin density of the run without spin–orbit coupling. It leaves out each atom's field on itself, taking an atom to be all the points that lie nearest to it.", "In its projected form, r²SCAN sees the spin density only along the direction that is being tested, so a tilt of the spins away from that direction has no exchange field.", "The finest k-mesh has 1,000 points. The directions' energies are summed on it by tetrahedra, which have no smearing but converge more slowly with the k-mesh. The density, the spin and orbital moments and the elements' shares have a Gaussian smearing of 0.1 eV. The PAW data and the cutoff, of 561 eV, are the defaults of the DFT code.", "The remaining notes are on the crystal's structure and ground state.", "A non-collinear magnetic order, of which none was calculated, is likely to be lower."]}, "run_times": {"this_property": ["r²SCAN single point (19 atoms, 5×5×5 k-mesh, spin-polarised): 91 s on 8 vCPUs (Intel Xeon).", "NumPy and SciPy, dipolar sum over the spin density: 22 s on 8 vCPUs (Intel Xeon).", "r²SCAN single point with force-theorem magnetic anisotropy, continued from the converged state (19 atoms, 5×5×5 k-mesh, 10×10×10 k-mesh for the non-self-consistent bands, spin-polarised): 15 min on 8 vCPUs (Intel Xeon).", "Together these used 2.3 vCPU-hours."]}}